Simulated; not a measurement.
{"formula": "Nb4Al", "space_group": "Fmmm", "property": "Bader charges", "method": {"name": "r²SCAN, with Bader's analysis of the density", "program": "our DFT code", "known_error": "In our tests on over 100 crystals, our DFT code's and VASP's mean charges of an element differed by 0.01 e in the median, and by about 0.3 e at most, in perchlorates, where our DFT code's match a calculation with all the electrons."}, "notes": ["A Bader charge is not an oxidation state: in a salt it's usually smaller, and in an alloy it also counts how the atoms share the space.", "Our own script averages the atoms' charges, and gives any maximum of the density on a bond between two like atoms of a non-metal or metalloid to those atoms.", "Electrons between the atoms, as in an electride, count as an atom's unless the density has a maximum there."], "structure": {"cell": {"a": 3.404, "b": 4.445, "c": 23.198}, "sites": [["Nb", "8i", 0, 0, 0.1991], ["Nb", "8i", 0, 0, 0.4044], ["Al", "4a", 0, 0, 0]], "relaxed_in": "r²SCAN", "starting_structure": "a calculated one from the Alexandria database"}, "values": {"mean_charges_e": {"Nb": 0.04, "Al": -0.15}, "mean_basin_volumes_Å3": {"Nb": 18.0, "Al": 15.8}}, "ground_state": {"method": "r²SCAN", "program": "our DFT code", "energy_above_hull_meV_per_atom": 84, "magnetic_order": "none"}, "run_times": {"this_property": ["Our DFT code, r²SCAN single point with Bader charges (5 atoms, 945 k-points): 18 s on 4 vCPUs (AMD EPYC)."]}}